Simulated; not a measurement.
{"defect": "a dangling bond on Ge, backed by two O and one Ge", "passivant": "NH₂", "place": "1.2 Å into the amorphous GeO₂ from interface 1, Ge(001) under GeO₂", "stack": "GeO₂ on Ge(001) (model 2)", "series": ["one dangling bond's passivants (at H100, a dangling bond on Ge, backed by two O and one Ge) in a stack of GeO₂ on Ge(001) (model 2), by the passivant"], "model": "The clean cell has 192 atoms and is 11.4 × 11.4 Å in the plane. It repeats 18 Å of Ge and 10 Å of amorphous GeO₂, with no vacuum. In the plane the Ge has r²SCAN's lattice constant (a = 5.677 Å). The film is one small, fully bonded network of about 3.7 g/cm³, which stands in for the glass. The channel's atoms with one, two and three bonds to O number 3, 6 and 1 at interface 1, and 3, 3 and 4 at interface 2. The cell is one of 48 networks that were annealed by switching bonds under a model of springs, with four H atoms on chosen sorts of site. The learned potential PET-MAD relaxed the lowest, and r²SCAN chose among eight for a low energy, a clean gap, a small field in the channel and a usual density. The cell was aged until 47 anneals and pushes with PET-MAD proposed nothing that r²SCAN put 0.01 eV lower. r²SCAN then relaxed its atoms and its period. A real interface has many local structures, and this is only one.", "method": "Plane-wave PAW DFT in our DFT code, with waves that fade out about a cutoff of 510 eV and end at 561, the one k-point (¼, ¼, ¼) and 0.01 eV of Gaussian smearing. The meta-GGA r²SCAN and the screened hybrid HSE06 each relaxed all the atoms, at a fixed lattice. The learned potential PET-MAD, which knows no charge, relaxed 11 starts of the bare defect and 62 with the passivant, and proposed their forms. Rough neutral single points, and then the relaxed states' orbitals, suggested which charges could be stable with the Fermi level between about -1.6 and 1.9 eV on HSE06's scale below. No charge past ±4 was tried, nor past ±2 in a cell that differs from the clean one only by an O atom or an added H. r²SCAN relaxed the likeliest forms, and any that were built by rule, with the charge +1, 0 or −1 when bare and 0 with the passivant. In each charge that the passivated one held, it also relaxed any new form among the lowest two that another learned potential found from those forms and 32 or more distortions. For the passivated defect that search had two rounds, whose starts and forms are counted together, repeats included. The second had more and other distortions, and handed up to twice as many forms to r²SCAN. HSE06 relaxed the lowest of them, and further starts. Each charge's lowest state was then solved again with a free spin and a search for lower electronic states. A charge counts only if it stays at the defect, and its periodic images are removed by this study's own solution of Komsa and Pasquarello's model for layered dielectrics. The single points are only of the charges that HSE06 holds. So small a cell can't show a shallow level. A layer's band edges are calculated apart, in the same functional on a k-mesh, and lined up by the potential at its inner atoms. They are the bulk material's, and lack a thin layer's confinement, though a monolayer's are those of the lone sheet. A crystal's have r²SCAN's shift from spin–orbit coupling, which nothing else has, and a glass's lie in the tails of its bands. No energy has vibrations or temperature.", "known_errors": "Against 10 measured activation energies of H₂'s reaction with dangling bonds and of the H's loss, with zero-point terms, HSE06 was 0.35 eV off on average (16% of their size). That missed our marks, but beat predicting no change between like cases. The others' mean misses were: HISS 0.36 eV (17%), r²SCAN 0.39 eV (18%). At the Si and Ge of a channel, its barriers counted from H₂ in the gas were on average 0.33 eV too low (21%), and its energies to free an H atom 0.48 eV too high (18%). Some of the measured barriers count from H₂ dissolved in the oxide, which could move that first error by 0.1 eV (6%) either way. Those are all in Si, SiGe, SiC or SiO₂, and no other material's, passivant's or step's energy was checked. r²SCAN's anharmonic X–H stretches were on average 2.6% from 12 measured ones, some of them on free surfaces. That failed our check, as it did no better between like cases than predicting no change. Against 10 measured levels of dangling bonds at Si and SiC under SiO₂, HSE06 was 0.58 eV off on average (28% of the gap). That failed our check, as it did no better between like cases than predicting no change. On Si its +1/0 levels were on average 0.31 eV too low (28%), and its 0/−1 levels 0.13 eV too high (12%). On SiC those of a C adatom over a second-layer C, which may not be the measured centre, were 2.01 eV too high (62%). Against 46 measured levels of main-group defects in bulk crystals, placed in the middle of such stacks' channels, HSE06 gave a value for 43, and was 0.13 eV off on average (7% of the gap). That missed our marks, but beat predicting no change between like cases. Against 24 measured levels of transition metals placed likewise, HSE06 was 0.18 eV off on average (13% of the gap). That passed our check. Against 9 measured levels in insulators, which are less surely assigned, HSE06 gave a value for 7, and was 0.54 eV off on average (8% of the insulator's calculated gap), mostly too low. That missed our marks, but beat predicting no change between like cases. Against 36 measured valence offsets at insulators, HSE06 was 0.73 eV off on average (36% of their size), mostly too low. That missed our marks, but beat predicting no change between like cases. HSE06's isotropic hyperfine couplings were a median of 22% from 9 measured ones. That missed our marks, but beat predicting no change between like cases. This stack's HSE06 barrier for holes from Ge into amorphous GeO₂, as a mean over its interfaces, is 0.71 eV (18%) under the median of 3 laboratories' measurements, which span 0.9 eV. A 4×4 k-mesh moved r²SCAN's formation energies of seven defects by up to 0.03 eV (about 1%) in a stack on Si that is 12 Å wide, and a Si vacancy's by 0.18 eV (about 5%) in one of 11 Å. The search for forms had one round unless the method says two, and it can miss a lower one, above all in a glass. After one round, a harder search put some charge over 0.1 eV lower in r²SCAN in 18 of 70 random defects, by 0.55 eV on average (19% of those formation energies) and up to 1.3. After two, a third round did so in 8 of 50 others, by 0.47 eV on average (23% of those formation energies) and up to 1.0. A state with fewer than two unpaired electrons had our DFT code's light search for lower electronic states, and its standard one lowered none of 180 such states. In 139 defects, VASP's r²SCAN levels on the same structures differed by 0.02 eV on average (0.8% of the first layer's HSE06 gap). In 73 cases drawn at random, a wider search from another seed found a passivated form over 0.1 eV lower in r²SCAN for 21, by up to 3.44 eV (74% of its binding energy). In 69 cases, VASP's r²SCAN binding energy on the same structures differed by 0.03 eV on average (0.5%).", "notes": ["The stack was built round an H atom at this site, so a larger passivant may have less room than one that was there as the insulator grew.", "In each charge the search preferred forms in which the passivant stays as a cap on that atom. One with other bonds can be lower.", "Bare: The defect may have further levels in its own layer's wider gap, since a charge whose orbital lies in the bands of Ge can't be kept on it here.", "With the passivant: No other charge was run, as no form had an orbital at the defect that could take one in that range. This cell can't show a shallow level.", "With the passivant: The defect may have further levels in its own layer's wider gap, since a charge whose orbital lies in the bands of Ge can't be kept on it here.", "With the passivant: In charge 0 it lies 2.4 Å into the amorphous GeO₂ from interface 1, Ge(001) under GeO₂."], "conventions": "Edges, levels and orbitals count from each functional's own valence edge of Ge, where that layer comes nearest to the bare defect. A built-in field makes that edge vary with depth, which moves any energy that changes the charge. A binding energy is what it takes to remove the passivant, and a reaction energy is negative where passivation gives energy off. An energy at an edge or at mid-gap has the Fermi level there in Ge, and each defect in its lowest held charge. Atoms keep their numbers in the clean stack, added ones follow those, and z runs across the layers. Each near atom is at its periodic image nearest the defect, so a bond may cross the cell's edge. An IAO charge is an atom's charge in our DFT code's intrinsic atomic orbitals.", "band_edges_eV": {"HSE06": {"Ge": {"valence": 0.0, "conduction": 0.67}, "amorphous GeO₂": {"valence": -3.24, "conduction": 1.94}}, "HISS": {"Ge": {"valence": 0.0, "conduction": 0.93}, "amorphous GeO₂": {"valence": -3.73, "conduction": 2.55}}, "TASK": {"Ge": {"valence": 0.0, "conduction": 0.73}, "amorphous GeO₂": {"valence": -2.82, "conduction": 2.41}}, "r²SCAN": {"Ge": {"valence": 0.0, "conduction": 0.26}, "amorphous GeO₂": {"valence": -2.56, "conduction": 1.38}}, "G₀W₀ from HSE06, in the bulk crystal, on HSE06's scale, with no like correction to the defect's levels": {"known_error": "G₀W₀'s edges aren't shown to be better than the hybrids'.", "Ge": {"valence": -0.51, "conduction": 0.27}}}, "binding_energy_eV": {"against a free NH₂ radical": {"with both in charge 0": {"HSE06": 3.53, "HISS": 3.69, "r²SCAN": 3.59}, "at the valence edge": {"HSE06": 2.91, "HISS": 2.94, "r²SCAN": 3.29}, "at mid-gap": {"HSE06": 3.25, "HISS": 3.41, "r²SCAN": 3.42}, "at the conduction edge": {"HSE06": 3.24, "HISS": 3.42, "r²SCAN": 3.47}}}, "reaction_energy_at_mid-gap_eV": {"exchanging atoms with N₂ molecules and H₂ molecules": {"HSE06": -1.77, "HISS": -2.06, "r²SCAN": -1.94}, "from NH₃, giving off 1/2 H₂": {"HSE06": -0.65, "HISS": -0.83, "r²SCAN": -0.95}}, "effect on the gap of Ge": {"bare, it has a deep level in the gap; with the passivant, it is neutral across the gap": ["HSE06", "HISS", "r²SCAN"]}, "lowest_held_charges_as_the_Fermi_level_rises_through_that_gap": {"bare": {"HSE06": ["+1", "−1"], "HISS": ["+1", "−1"], "TASK": ["+1", "0", "−1"], "r²SCAN": ["+1", "−1"]}, "passivated": {"HSE06": ["0"], "HISS": ["0"], "r²SCAN": ["0"]}}, "charge_transition_levels_eV": {"bare": {"+1/0, which are never the lowest together in HSE06": {"HSE06": 0.62, "HISS": 0.75, "TASK": 0.18, "r²SCAN": 0.31}, "+1/−1": {"HSE06": 0.5, "HISS": 0.7, "TASK": 0.22, "r²SCAN": 0.22}, "0/−1, which are never the lowest together in HSE06": {"HSE06": 0.38, "HISS": 0.66, "TASK": 0.26, "r²SCAN": 0.14}}, "passivated": "No deep level was found."}, "agreement_of_the_functionals": {"spread_of_the_binding_energy_at_mid-gap": "0.17 eV, or 5% of HSE06's binding energy", "all_give_the_reaction_with_the_elements_one_sign": true, "all_give_one_effect_on_the_gap": true}, "bare_at_mid-gap_in_HSE06": [{"charge": "+1", "net_spin_moment_mu_B": 0, "atoms": [{"atom": "Ge99", "bonds_angstrom": {"O133": 1.722, "O165": 1.762, "O138": 1.945, "Ge96": 2.444}, "bond_angles_degrees": [83.7, 103.8, 105.9, 112.7, 117.7, 128.2], "iao_charge": 1.19, "iao_charge_in_the_clean_stack": 0.96}], "new_bonds_angstrom": {"Ge99–O138": 1.94}, "largest_move_of_a_host_atom_angstrom": {"within 5 Å": 1.14, "beyond": 1.03}, "included_correction_for_periodic_images_eV": 0.05}], "passivated_in_HSE06": [{"charge": "0", "net_spin_moment_mu_B": 0, "atoms": [{"atom": "N193", "bonds_angstrom": {"H194": 1.011, "H195": 1.014, "Ge99": 1.807}, "bond_angles_degrees": [107.6, 110.4, 116.5], "iao_charge": -0.88}, {"atom": "H194", "bonds_angstrom": {"N193": 1.011}, "iao_charge": 0.31}, {"atom": "H195", "bonds_angstrom": {"N193": 1.014}, "iao_charge": 0.32}, {"atom": "Ge99", "bonds_angstrom": {"O133": 1.767, "O165": 1.768, "N193": 1.807, "Ge96": 2.433}, "bond_angles_degrees": [96.4, 103.0, 108.0, 108.1, 119.8, 120.5], "iao_charge": 1.17, "iao_charge_in_the_clean_stack": 0.96}], "new_bonds_angstrom": {"Ge99–N193": 1.81, "N193–H194": 1.01, "N193–H195": 1.01}, "largest_move_of_a_host_atom_angstrom": {"within 5 Å": 0.19, "beyond": 0.1}, "included_correction_for_periodic_images_eV": 0.0, "near_atoms_angstrom": {"N193": [-0.1, -0.08, 0.31], "H195": [0.87, 0.02, 0.58], "H194": [-0.56, 0.8, 0.48], "Ge99": [-0.22, -0.74, -1.37], "O165": [1.44, -1.27, -1.71], "O133": [-1.25, -2.17, -1.33], "O154": [2.38, 1.74, 0.28], "O166": [2.31, -1.41, 1.25], "O135": [-2.98, -0.25, -0.03], "O185": [-0.02, 2.89, 0.87], "O144": [-2.03, 0.42, 2.49], "Ge115": [-2.72, -0.87, 1.57], "Ge119": [1.39, 3.13, -0.11], "Ge96": [-1.5, 0.47, -3.05], "Ge130": [-1.22, -3.21, 0.06], "Ge108": [1.22, -2.53, 2.02], "O140": [0.37, -3.36, 0.74], "O189": [0.27, -1.55, 3.11], "O180": [-2.15, -2.5, 1.37], "Ge110": [-3.55, 1.24, -0.73], "O170": [-3.34, 2.5, 0.44], "Ge126": [1.88, -2.4, -2.96], "O138": [0.36, -3.13, -3.4]}}], "hydrogen's_vibrations_in_r²SCAN": {"charge": "0", "stretches_with_only_that_bond's_atoms_moving_per_cm": [{"bond": "N193–H195", "length_angstrom": 1.017, "with_H": {"harmonic": 3485, "anharmonic_fundamental": 3335}, "with_D": {"harmonic": 2547, "anharmonic_fundamental": 2466}}]}, "run_times": ["r²SCAN relaxation in our DFT code, 7 runs (191 to 192 atoms): 68 to 643 s each on 16 vCPUs (AMD EPYC, Intel Xeon).", "search of the defect's forms with the learned potential PET-MAD, 3 runs (191 to 194 atoms): 142 to 400 s each on 16 vCPUs (AMD EPYC).", "r²SCAN single point with a search for lower states in our DFT code, 4 runs (191 to 192 atoms): 164 to 534 s each on 16 vCPUs (AMD EPYC, Intel Xeon).", "r²SCAN rough single points on the proposed forms in our DFT code, 3 runs (191 to 194 atoms): 111 to 131 s each on 16 vCPUs (AMD EPYC, Intel Xeon).", "HSE06 relaxation in our DFT code, 4 runs (191 to 192 atoms): 273 to 614 s each on 32 vCPUs (AMD EPYC, Intel Xeon).", "HSE06 single point with a search for lower states in our DFT code, 4 runs (191 to 192 atoms): 39 to 55 s each on one H200.", "HISS single point with a search for lower states in our DFT code, 4 runs (191 to 192 atoms): 54 to 67 s each on one H200.", "TASK single point with a search for lower states in our DFT code, 4 runs (191 to 192 atoms): 150 to 460 s each on 16 vCPUs (AMD EPYC, Intel Xeon).", "r²SCAN relaxation in our DFT code, 7 runs (194 atoms): 12 to 17 s each on one H100.", "relaxations with a learned potential, and not DFT, 2 runs (194 atoms): 7 to 13 s each on one shared H100.", "r²SCAN single point with a search for lower states in our DFT code (194 atoms): 14 s on one H100.", "HSE06 relaxation in our DFT code (194 atoms): 19 s on one H100.", "HSE06 single point with a search for lower states in our DFT code (194 atoms): 43 s on one H100.", "HISS single point with a search for lower states in our DFT code (194 atoms): 58 s on one H100.", "r²SCAN displacements of hydrogen in our DFT code (194 atoms): 580 s on 16 vCPUs (AMD EPYC 9755)."]}